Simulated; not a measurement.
{"formula": "Li2Mg2NiRhIn2", "space_group": "P-4m2", "property": "plasma frequency and Fermi velocity", "method": {"name": "r²SCAN", "program": "The DFT code and BoltzTraP2 26.3.1", "known_error": "In our tests on 28 metals, its plasma frequencies missed the measured ones by 13% in the median and were mostly too high, most of all in the magnets Fe and FeSn, at 1.7 and 2.6 times the measured."}, "notes": ["BoltzTraP2 interpolated the bands from 990 irreducible k-points. The sums over the Fermi surface are at 300 K, without spin–orbit coupling. The plasma frequency is Drude's, unscreened. All electrons are taken to have one mean free path λ, which isn't calculated. Correlations that make electrons heavier are left out."], "values": {"plasma_frequency_eV": 6.09, "rms_fermi_velocity_1e5_m_per_s": 7.52, "resistivity_times_mean_free_path_1e-16_ohm_m2": 10.4, "lowest_plasma_frequency_eV": 5.82, "highest_plasma_frequency_eV": 6.22, "resistivity_times_mean_free_path_along_best_axis_1e-16_ohm_m2": 9.83, "resistivity_times_mean_free_path_along_worst_axis_1e-16_ohm_m2": 11.8}, "structure": {"cell": {"a": 4.48, "c": 6.355}, "sites": [["Li", "1a", 0, 0, 0], ["Li", "1c", 0.5, 0.5, 0.5], ["Mg", "2g", 0, 0.5, 0.2499], ["Ni", "1b", 0.5, 0.5, 0], ["Rh", "1d", 0, 0, 0.5], ["In", "2g", 0, 0.5, 0.7564]], "relaxed_in": "r²SCAN", "starting_structure": "a calculated one from the Open Quantum Materials Database"}, "ground_state": {"method": "r²SCAN", "program": "dft", "energy_above_hull_meV_per_atom": 5, "magnetic_order": "none"}, "notes_on_the_results": {"notes": ["The plasma frequency is 6.22 eV in the ab plane and 5.82 along c, with a root mean square of 6.09. On their own k-mesh, these sums have 0.40 states per eV and atom at the Fermi level.", "The resistivity times λ is 9.83 × 10⁻¹⁶ Ω m² in the ab plane and 11.8 along c, with a harmonic mean of 10.4."]}, "run_times": {"this_property": ["r²SCAN single point with band energies, 2 runs (8 atoms, 360 k-points): 11 s (bands at 168 k-points) and 21 s (bands at 72 k-points) on 4 vCPUs.", "r²SCAN single point with band energies, 5 runs (8 atoms, 360 k-points): from 8 s to 43 s (both of those: bands at 320 k-points) on 16 vCPUs, summing to 1.8 min.", "BoltzTraP2, band interpolation and Boltzmann transport, 4 runs (8 atoms, 6 bands): from 8 s (168 irreducible k-points) to 13 s (990 irreducible k-points) on 4 vCPUs (AMD EPYC), summing to 41 s.", "Together these used 34 vCPU-minutes."]}}